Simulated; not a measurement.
{"material": "P-3m1 PtSe₂(0001) on P-4m2 InGaSb₂(100) [zincblende (110)]", "family": "metals on semiconductors and insulators", "design": {"substrate": "InGaSb2", "film": "PtSe2", "fit": 1}, "method": "One abrupt interface between two stoichiometric slabs in vacuum, at 0 K, with the film strained to the substrate. Indices are on the axes of each space group's standard setting. Each crystal was relaxed beforehand in r²SCAN+rVV10 in VASP. The learned potential PET-MAD ranked its faces and endings, and with D3 chose the arrangement, and but for magnetic metals and some other magnets set the film's thinning and inner displacements and each slab's far face, which DFT holds as they are. r²SCAN+rVV10 in our DFT code (PAW, 480 eV, dipole correction) relaxed up to 6 Å on each side of the interface, and the same atoms of each slab alone, for up to three pairs of endings. The values are those of the pair with the highest work of separation less the cost of its two cuts, which is the potential's less what the bare slabs gain in DFT. Band edges are those of the unstrained bulk crystals in HSE06, plus any spin–orbit shift from r²SCAN in VASP, lined up by the atoms' potentials in each slab's middle, and followed to the interface along any field there.", "check_against_measurements": {"summary": "The barriers were compared with published measurements on 249 pairs, whatever face was measured and with a pair's two barriers related by its measured gap, and were 0.45 eV off for electrons and 0.53 for holes (root mean square), with the largest misses on wide gaps. Their differences between two substrates under one metal beat predicting none, though for electrons only narrowly without the gaps of over 5 eV, but those between two metals on one substrate didn't: they were 0.44 eV off against 0.38, though 70% of those measured at 0.2 eV or more had the right sign. The works were compared with those of 62 pairs, mostly from liquid drops on ceramics or glass and then raised by 28% (the median by which the solid metals' calculated surface energies exceed their liquids' measured surface tensions), and were 0.76 J/m² too high on average, most of all on nitrides, SiC and diamond, and their differences were worse than predicting none (1.04 against 0.54 J/m²). The dipole is unchecked. Where two metals' barriers were calculated to differ by 0.65 eV or more, the measured difference was typically a third of that, so a ranking of metals is the calculation's, and may not hold in real contacts. The 25 electron barriers that were calculated at 0.6 eV or less, with 1.5 eV or more for holes, were 0.5 eV too low on average. About a fifth of the library was added after this comparison: most of its magnets, ordered alloys and semimetals, every crystal of over 24 atoms, and those with Pr, Nd or a noble gas. Eleven electron barriers with those metals, seven of them Cr's, were then 0.77 eV off, or 0.43 without Cr on BN, which was 2.2 eV too low. Three more were stopped unfinished.", "properties": {"electron barrier": {"bar": "missed, with an error in a change of substrate of 0.63 eV, against a bar of 0.40 and 1.31 for predicting no change", "least_change_taken_as_resolved": "0.65 eV"}, "hole barrier": {"bar": "missed, with an error in a change of substrate of 0.80 eV, against a bar of 0.40 and 1.71 for predicting no change", "least_change_taken_as_resolved": "0.8 eV"}}, "failed": {"a barrier's change between two metals on one substrate": "an error of 0.44 eV, against a bar of 0.40 and 0.38 for predicting no change", "work of separation": "an error in a change of 1.04 J/m², against a bar of 0.45 and 0.54 for predicting no change"}}, "known_limit": "Against measurements of liquid metals on crystals with a gap, this method's works of separation did worse than predicting no change. They are those of ideal, clean faces, and can be many times the measured ones, above all on diamond, SiC and nitrides.", "warnings": ["Under this face, InGaSb₂'s ordered cell has planes with unlike shares of In and Ga, where a random alloy's are alike. So its bare levels and the values belong to this ordering and ending, and needn't be the alloy's.", "InGaSb₂ is a small ordered cell, which stands for a crystal whose mixed atoms are usually disordered. Its gap and band edges may differ from a random one's by a few tenths of an eV.", "Nothing tests how far the two crystals would react in time, or whether this interface could be grown. Other faces, endings or oxygen contents can give very different values."], "caution": "Some of these results are doubtful; see the notes after them.", "substrate": {"formula": "InGaSb2", "space_group": "P-4m2", "lattice_lengths_A": [4.445, 4.445, 6.388], "face": "(100)", "cells_in_the_ending": 1, "outer_planes_before_relaxing": "InSb, GaSb at 2.2 Å", "on_the_relaxed_bare_face": "each element's outermost atom lies at a depth of 0.0 Å for Sb, 0.7 Å for In and 2.4 Å for Ga", "hse06_gap_eV": 0.11, "r2scan_rvv10_gap_without_spin_orbit_coupling_eV": 0.06, "spin_orbit_coupling_included": true, "bare_ionisation_energy_eV": 4.44, "bare_electron_affinity_eV": 4.32}, "film": {"formula": "PtSe2", "space_group": "P-3m1", "lattice_lengths_A": [3.73, 3.73, 5.346], "face": "(0001)", "cells_in_the_ending": 1, "outer_planes_before_relaxing": "Se, Pt at 1.3 Å, Se at 2.6 Å", "on_the_relaxed_bare_face": "each element's outermost atom lies at a depth of 0.0 Å for Se and 1.3 Å for Pt", "note": "The lattice lengths are the unstrained crystal's, and the bare levels the strained film's.", "bare_work_function_eV": 4.93}, "fit": "12 cells of PtSe₂(0001) on 5 of InGaSb₂(100), with [1-210] along [02-1], in 142.0 Å² and 208 atoms; the film is strained by +0.6% and −2.4% in the plane and +1.6% along its normal", "values": {"electron_barrier_eV": 0.22, "hole_barrier_eV": -0.11, "work_of_separation_J_per_m2": 0.25, "shortest_distance_across_A": 3.12, "interface_dipole_eV": 0.39}, "standard_errors": {"electron_barrier_eV": 0.2, "hole_barrier_eV": 0.2, "interface_dipole_eV": 0.2}, "definitions": {"electron_barrier_eV": "The substrate's conduction edge less the Fermi level.", "hole_barrier_eV": "The Fermi level less the substrate's valence edge.", "work_of_separation_J_per_m2": "The energy to part the interface into two relaxed slabs, with the film still strained.", "shortest_distance_across_A": "The shortest distance between an atom of the substrate and one of the film.", "interface_dipole_eV": "How far joining raises the film's levels against the substrate's, from where a common vacuum level puts them.", "standard_errors": "Rough allowances for tied endings, a field in a slab, charge in r²SCAN's bands or a semimetal's gap on the k-mesh. They aren't statistical, and leave out the method's own error."}, "search": ["the learned potential PET-MAD, with D3's dispersion, relaxed 32 placings of 2 pairs of endings, and has a work of separation of 0.31 J/m² for this one", "InGaSb₂ ends, before relaxing and in one cell of its face, in InSb, GaSb at 2.2 Å", "PtSe₂ ends, before relaxing and in one cell of its face, in Se, Pt at 1.3 Å, Se at 2.6 Å", "InGaSb₂'s indices are on its ordered cell's axes, and its (100) is the (110) face of its parent zincblende"], "other_endings": ["in the same DFT with InGaSb₂ ending in GaSb, InSb at 2.2 Å, which ranks 0.04 J/m² behind: electron barrier 0.11 eV, hole barrier 0.00 eV, dipole +0.35 eV and work of separation 0.22 J/m², with a bare ionisation energy of 4.58 eV for InGaSb₂ and Se–Sb nearest across (its joined cell's furthest atom, of Ga, moved 0.73 Å; less sure, for charge in r²SCAN's own bands)"], "bonding": "shortest distance across 3.12 Å (Se–In, the film's atom first); contacts within 1.17 times their covalent radii and 0.7 Å of both atoms' shortest: none", "structure": {"cell_A": [[-8.889, 6.388, 0.0], [-4.445, -12.776, 0.0], [0.0, 0.0, 50.4]], "symbols": "Ga Sb In Sb Ga Sb In Sb Ga Sb In Sb Ga Sb In Sb Ga Sb In Sb Ga Sb In Sb Ga Sb In Sb Ga Sb In Sb Ga Sb In Sb Ga Sb In Sb Ga Sb In Sb Ga Sb In Sb Ga Sb In Sb Ga Sb In Sb Ga Sb In Sb Ga Sb In Sb Ga Sb In Sb Ga Sb In Sb Ga Sb In Sb Ga Sb In Sb Ga Sb In Sb Ga Sb In Sb Ga Sb In Sb Ga Sb In Sb Ga Sb In Sb Se Pt Se Se Pt Se Se Pt Se Se Pt Se Se Pt Se Se Pt Se Se Pt Se Se Pt Se Se Pt Se Se Pt Se Se Pt Se Se Pt Se Se Pt Se Se Pt Se Se Pt Se Se Pt Se Se Pt Se Se Pt Se Se Pt Se Se Pt Se Se Pt Se Se Pt Se Se Pt Se Se Pt Se Se Pt Se Se Pt Se Se Pt Se Se Pt Se Se Pt Se Se Pt Se Se Pt Se Se Pt Se Se Pt Se Se Pt Se Se Pt Se Se Pt Se", "substrate_atoms": 100, "positions_from_the_learned_potential_A": [[-6.67, -3.63, 7.72], [-8.89, -4.83, 6.86], [-8.89, -6.31, 9.29], [-6.67, -1.65, 9.46], [-6.67, -3.19, 11.62], [-8.89, -4.68, 11.62], [-8.89, -6.39, 13.84], [-6.67, -1.71, 13.84], [-6.67, -3.19, 16.07], [-8.89, -4.68, 16.07], [-8.89, -6.39, 18.29], [-6.67, -1.71, 18.29], [-6.67, -3.19, 20.51], [-8.89, -4.68, 20.51], [-8.88, -6.34, 22.78], [-6.68, -1.69, 22.7], [-6.69, -3.12, 24.94], [-8.88, -4.65, 25.04], [-8.86, -6.58, 27.11], [-6.66, -1.94, 27.32], [-6.67, 2.76, 7.72], [-8.89, 1.56, 6.86], [-8.89, 0.08, 9.29], [-6.67, 4.74, 9.46], [-6.67, 3.19, 11.62], [-8.89, 1.71, 11.62], [-8.89, -0.0, 13.84], [-6.67, 4.68, 13.84], [-6.67, 3.19, 16.07], [-8.89, 1.71, 16.07], [-8.89, -0.0, 18.29], [-6.67, 4.68, 18.29], [-6.67, 3.19, 20.51], [-8.89, 1.71, 20.51], [-8.9, 0.03, 22.76], [-6.65, 4.71, 22.69], [-6.59, 3.33, 24.96], [-8.85, 1.84, 24.93], [-8.81, -0.29, 26.7], [-6.64, 4.49, 27.34], [-2.23, -3.63, 7.72], [-4.45, -4.83, 6.86], [-4.44, -6.31, 9.29], [-2.22, -1.65, 9.46], [-2.22, -3.19, 11.62], [-4.44, -4.68, 11.62], [-4.44, -6.39, 13.84], [-2.22, -1.71, 13.84], [-2.22, -3.19, 16.07], [-4.44, -4.68, 16.07], [-4.44, -6.39, 18.29], [-2.22, -1.71, 18.29], [-2.22, -3.19, 20.51], [-4.44, -4.68, 20.51], [-4.44, -6.4, 22.74], [-2.22, -1.67, 22.69], [-2.24, -3.13, 24.92], [-4.47, -4.62, 24.93], [-4.5, -6.76, 26.7], [-2.25, -1.86, 27.25], [-6.67, -10.02, 7.72], [-4.45, 1.56, 6.86], [-4.44, 0.08, 9.29], [-6.67, -8.04, 9.46], [-6.67, -9.58, 11.62], [-4.44, 1.71, 11.62], [-4.44, -0.0, 13.84], [-6.67, -8.1, 13.84], [-6.67, -9.58, 16.07], [-4.44, 1.71, 16.07], [-4.44, -0.0, 18.29], [-6.67, -8.1, 18.29], [-6.67, -9.58, 20.51], [-4.44, 1.71, 20.51], [-4.45, 0.03, 22.78], [-6.68, -8.09, 22.71], [-6.71, -9.52, 24.97], [-4.46, 1.72, 25.04], [-4.5, -0.22, 27.1], [-6.68, -8.34, 27.35], [-11.11, -3.63, 7.72], [-4.45, -11.22, 6.86], [-4.44, -12.7, 9.29], [-11.11, -1.65, 9.46], [-11.11, -3.19, 11.62], [-4.44, -11.07, 11.62], [0.0, 0.0, 13.84], [-11.11, -1.71, 13.84], [-11.11, -3.19, 16.07], [-4.44, -11.07, 16.07], [0.0, 0.0, 18.29], [-11.11, -1.71, 18.29], [-11.11, -3.19, 20.51], [-4.44, -11.07, 20.51], [-13.32, -6.35, 22.77], [-11.1, -1.72, 22.73], [-11.08, -3.12, 25.02], [-4.45, -10.98, 24.98], [-8.86, 6.02, 26.73], [-11.08, -1.76, 27.3], [-3.65, -7.71, 43.54], [-10.42, -1.49, 42.21], [-2.38, -5.92, 40.9], [-3.56, -7.66, 38.18], [-10.34, -1.44, 36.85], [-2.3, -5.87, 35.53], [-3.5, -7.61, 32.86], [-10.25, -1.41, 31.53], [-2.2, -5.83, 30.19], [-3.28, -3.98, 43.54], [-10.05, 2.24, 42.21], [-2.01, -2.19, 40.9], [-3.19, -3.93, 38.18], [-9.97, 2.29, 36.85], [-1.92, -2.14, 35.53], [-3.1, -3.85, 32.8], [-9.86, 2.31, 31.52], [-1.78, -2.1, 30.23], [-2.91, -0.26, 43.54], [-0.79, -0.42, 42.21], [-6.08, -11.24, 40.9], [-2.82, -0.2, 38.18], [-0.71, -0.38, 36.85], [-6.0, -11.19, 35.53], [-2.78, -0.17, 32.79], [-0.61, -0.32, 31.55], [-5.86, -11.16, 30.16], [-6.99, -9.3, 43.54], [-4.87, -9.47, 42.21], [-5.71, -7.51, 40.9], [-6.9, -9.25, 38.18], [-4.78, -9.43, 36.85], [-5.63, -7.47, 35.53], [-6.84, -9.22, 32.79], [-4.68, -9.38, 31.52], [-5.49, -7.41, 30.2], [-6.62, -5.58, 43.54], [-4.5, -5.75, 42.21], [-5.34, -3.79, 40.9], [-6.53, -5.53, 38.18], [-4.41, -5.7, 36.85], [-5.26, -3.74, 35.53], [-6.46, -5.48, 32.77], [-4.31, -5.65, 31.52], [-5.14, -3.74, 30.1], [-6.25, -1.85, 43.54], [-4.13, -2.02, 42.21], [-4.97, -0.06, 40.9], [-6.16, -1.8, 38.18], [-4.04, -1.97, 36.85], [-4.89, -0.01, 35.53], [-6.08, -1.79, 32.71], [-3.95, -1.94, 31.42], [-4.77, 0.06, 30.06], [-5.88, 1.87, 43.54], [-3.76, 1.71, 42.21], [-9.05, -9.11, 40.9], [-5.79, 1.92, 38.18], [-3.67, 1.75, 36.85], [-8.96, -9.06, 35.53], [-5.69, 1.93, 32.75], [-3.57, 1.8, 31.43], [-8.89, -9.03, 30.13], [-9.95, -7.18, 43.54], [-7.83, -7.34, 42.21], [-8.68, -5.38, 40.9], [-9.86, -7.13, 38.18], [-7.74, -7.3, 36.85], [-8.59, -5.34, 35.53], [-9.76, -7.14, 32.81], [-7.66, -7.27, 31.46], [-8.53, -5.35, 30.08], [-9.58, -3.45, 43.54], [-7.46, -3.62, 42.21], [-8.31, -1.66, 40.9], [-9.49, -3.4, 38.18], [-7.37, -3.57, 36.85], [-8.22, -1.61, 35.53], [-9.35, -3.37, 32.79], [-7.28, -3.54, 31.4], [-8.2, -1.57, 30.14], [-9.21, 0.28, 43.54], [-7.09, 0.11, 42.21], [-7.94, 2.07, 40.9], [-9.12, 0.33, 38.18], [-7.0, 0.16, 36.85], [-7.85, 2.12, 35.53], [-8.98, 0.34, 32.8], [-6.92, 0.18, 31.41], [-7.78, 2.16, 30.12], [-8.84, 4.0, 43.54], [-6.72, 3.84, 42.21], [-12.01, -6.98, 40.9], [-8.75, 4.05, 38.18], [-6.63, 3.88, 36.85], [-11.93, -6.93, 35.53], [-8.65, 4.09, 32.84], [-6.55, 3.9, 31.48], [-11.85, -6.87, 30.22], [-4.02, -11.43, 43.54], [-10.8, -5.22, 42.21], [-11.64, -3.25, 40.9], [-12.82, -5.0, 38.18], [-10.71, -5.17, 36.85], [-11.55, -3.21, 35.53], [-12.7, -4.93, 32.85], [-10.6, -5.14, 31.52], [-11.46, -3.19, 30.22]], "relaxed_positions_A": [[-6.67, -3.63, 7.72], [-8.89, -4.83, 6.86], [-8.89, -6.31, 9.29], [-6.67, -1.65, 9.46], [-6.67, -3.19, 11.62], [-8.89, -4.68, 11.62], [-8.89, -6.39, 13.84], [-6.67, -1.71, 13.84], [-6.67, -3.19, 16.07], [-8.89, -4.68, 16.07], [-8.89, -6.39, 18.29], [-6.67, -1.71, 18.29], [-6.67, -3.19, 20.51], [-8.89, -4.68, 20.51], [-8.88, -6.35, 22.77], [-6.68, -1.69, 22.7], [-6.67, -3.13, 24.93], [-8.88, -4.64, 25.02], [-8.86, -6.64, 26.98], [-6.67, -1.95, 27.31], [-6.67, 2.76, 7.72], [-8.89, 1.56, 6.86], [-8.89, 0.08, 9.29], [-6.67, 4.74, 9.46], [-6.67, 3.19, 11.62], [-8.89, 1.71, 11.62], [-8.89, 0.0, 13.84], [-6.67, 4.68, 13.84], [-6.67, 3.19, 16.07], [-8.89, 1.71, 16.07], [-8.89, 0.0, 18.29], [-6.67, 4.68, 18.29], [-6.67, 3.19, 20.51], [-8.89, 1.71, 20.51], [-8.89, 0.03, 22.75], [-6.65, 4.72, 22.69], [-6.6, 3.32, 24.94], [-8.85, 1.84, 24.92], [-8.82, -0.3, 26.66], [-6.65, 4.47, 27.32], [-2.23, -3.63, 7.72], [-4.45, -4.83, 6.86], [-4.44, -6.31, 9.29], [-2.22, -1.65, 9.46], [-2.22, -3.19, 11.62], [-4.44, -4.68, 11.62], [-4.44, -6.39, 13.84], [-2.22, -1.71, 13.84], [-2.22, -3.19, 16.07], [-4.44, -4.68, 16.07], [-4.44, -6.39, 18.29], [-2.22, -1.71, 18.29], [-2.22, -3.19, 20.51], [-4.44, -4.68, 20.51], [-4.45, -6.4, 22.73], [-2.22, -1.66, 22.67], [-2.24, -3.13, 24.86], [-4.46, -4.63, 24.93], [-4.49, -6.76, 26.7], [-2.25, -1.94, 27.21], [-6.67, -10.02, 7.72], [-4.45, 1.56, 6.86], [-4.44, 0.08, 9.29], [-6.67, -8.04, 9.46], [-6.67, -9.58, 11.62], [-4.44, 1.71, 11.62], [-4.44, 0.0, 13.84], [-6.67, -8.1, 13.84], [-6.67, -9.58, 16.07], [-4.44, 1.71, 16.07], [-4.44, 0.0, 18.29], [-6.67, -8.1, 18.29], [-6.67, -9.58, 20.51], [-4.44, 1.71, 20.51], [-4.46, 0.02, 22.77], [-6.68, -8.09, 22.71], [-6.73, -9.53, 24.95], [-4.47, 1.72, 25.02], [-4.47, -0.27, 27.01], [-6.67, -8.35, 27.33], [-11.11, -3.63, 7.72], [-4.45, -11.22, 6.86], [-4.44, -12.7, 9.29], [-11.11, -1.65, 9.46], [-11.11, -3.19, 11.62], [-4.44, -11.07, 11.62], [0.0, 0.0, 13.84], [-11.11, -1.71, 13.84], [-11.11, -3.19, 16.07], [-4.44, -11.07, 16.07], [0.0, 0.0, 18.29], [-11.11, -1.71, 18.29], [-11.11, -3.19, 20.51], [-4.44, -11.07, 20.51], [-13.32, -6.35, 22.77], [-11.1, -1.71, 22.72], [-11.1, -3.12, 24.99], [-4.46, -10.99, 25.0], [-8.89, 6.0, 26.73], [-11.07, -1.79, 27.28], [-3.66, -7.72, 43.6], [-10.43, -1.5, 42.27], [-2.39, -5.93, 40.96], [-3.57, -7.67, 38.24], [-10.34, -1.45, 36.92], [-2.3, -5.88, 35.59], [-3.5, -7.62, 32.9], [-10.26, -1.41, 31.57], [-2.2, -5.82, 30.24], [-3.29, -3.99, 43.6], [-10.06, 2.23, 42.27], [-2.02, -2.2, 40.96], [-3.2, -3.94, 38.24], [-9.97, 2.28, 36.92], [-1.93, -2.16, 35.59], [-3.11, -3.84, 32.86], [-9.86, 2.31, 31.59], [-1.76, -2.1, 30.29], [-2.92, -0.27, 43.6], [-0.8, -0.44, 42.27], [-6.09, -11.25, 40.96], [-2.83, -0.22, 38.24], [-0.71, -0.39, 36.92], [-6.0, -11.21, 35.59], [-2.78, -0.17, 32.83], [-0.61, -0.32, 31.62], [-5.86, -11.17, 30.2], [-6.99, -9.32, 43.6], [-4.87, -9.49, 42.27], [-5.72, -7.53, 40.96], [-6.9, -9.27, 38.24], [-4.79, -9.44, 36.92], [-5.63, -7.48, 35.59], [-6.85, -9.22, 32.81], [-4.69, -9.39, 31.56], [-5.48, -7.4, 30.22], [-6.62, -5.59, 43.6], [-4.5, -5.76, 42.27], [-5.35, -3.8, 40.96], [-6.53, -5.54, 38.24], [-4.42, -5.71, 36.92], [-5.26, -3.75, 35.59], [-6.47, -5.48, 32.78], [-4.31, -5.65, 31.57], [-5.13, -3.74, 30.13], [-6.25, -1.86, 43.6], [-4.13, -2.03, 42.27], [-4.98, -0.07, 40.96], [-6.16, -1.81, 38.24], [-4.05, -1.98, 36.92], [-4.89, -0.03, 35.59], [-6.08, -1.79, 32.74], [-3.95, -1.94, 31.47], [-4.77, 0.04, 30.09], [-5.88, 1.86, 43.6], [-3.76, 1.69, 42.27], [-9.05, -9.12, 40.96], [-5.79, 1.91, 38.24], [-3.68, 1.74, 36.92], [-8.97, -9.08, 35.59], [-5.69, 1.93, 32.77], [-3.58, 1.79, 31.47], [-8.88, -9.04, 30.14], [-9.95, -7.19, 43.6], [-7.84, -7.36, 42.27], [-8.68, -5.4, 40.96], [-9.86, -7.14, 38.24], [-7.75, -7.31, 36.92], [-8.6, -5.35, 35.59], [-9.74, -7.14, 32.82], [-7.65, -7.27, 31.46], [-8.53, -5.34, 30.11], [-9.58, -3.46, 43.6], [-7.47, -3.63, 42.27], [-8.31, -1.67, 40.96], [-9.49, -3.41, 38.24], [-7.38, -3.58, 36.92], [-8.23, -1.62, 35.59], [-9.35, -3.37, 32.82], [-7.28, -3.54, 31.42], [-8.21, -1.56, 30.16], [-9.21, 0.27, 43.6], [-7.1, 0.1, 42.27], [-7.94, 2.06, 40.96], [-9.12, 0.32, 38.24], [-7.01, 0.15, 36.92], [-7.86, 2.1, 35.59], [-8.98, 0.32, 32.84], [-6.92, 0.18, 31.45], [-7.79, 2.15, 30.17], [-8.84, 3.99, 43.6], [-6.73, 3.82, 42.27], [-12.02, -6.99, 40.96], [-8.75, 4.04, 38.24], [-6.64, 3.87, 36.92], [-11.93, -6.95, 35.59], [-8.64, 4.08, 32.89], [-6.54, 3.91, 31.5], [-11.86, -6.86, 30.26], [-4.03, -11.45, 43.6], [-10.8, -5.23, 42.27], [-11.65, -3.27, 40.96], [-12.83, -5.01, 38.24], [-10.71, -5.18, 36.92], [-11.56, -3.22, 35.59], [-12.7, -4.92, 32.91], [-10.61, -5.14, 31.56], [-11.47, -3.2, 30.26]], "largest_force_eV_per_A": 0.042}, "notes_on_the_results": {"warnings": ["r²SCAN inverts InGaSb₂'s bands, at least with spin–orbit coupling, so its shifts are those of its p and s levels at Γ, which were told apart once beforehand. Its edges are less sure for that.", "The Fermi level has reached r²SCAN's own valence band, whose carriers hold it back, so the barriers are less sure. The edges are read just behind the relaxed atoms.", "A negative barrier's size isn't reliable, since the edges were corrected after the charge had settled, and the k-mesh misses the band's extremum. It means that there is little or no barrier, and that the other is about the gap.", "PtSe₂ has few states at its Fermi level, which its faces, strain or doping can therefore move, and it's calculated without spin–orbit coupling. On this k-mesh its slab shows a gap of 0.39 eV, within which that level is unsure, and the standard errors allow half of it.", "The calculated cell of PtSe₂ differs in shape from its measured one by over 5%, so the fit and the strains may not be the real crystal's."]}, "run_times": ["structure search with the learned potential PET-MAD and D3 (208 atoms): 251 s on 16 vCPUs (AMD EPYC).", "r²SCAN+rVV10 potentials and edges of a bulk crystal in our DFT code (4 atoms): 4 s on 16 vCPUs (AMD EPYC).", "HSE06 band edges of a bulk crystal in our DFT code (4 atoms): 6 s on 16 vCPUs (AMD EPYC).", "r²SCAN+rVV10 relaxation of a slab in our DFT code, 5 runs (100 to 208 atoms): 143 to 1,672 s each on 16 vCPUs (AMD EPYC, Intel Xeon).", "r²SCAN+rVV10 single point of a slab in our DFT code, 2 runs (208 atoms): 527 to 1,001 s each on 60 vCPUs (AMD EPYC, Intel Xeon).", "r²SCAN+rVV10 single point of a slab in our DFT code, 3 runs (100 to 108 atoms): 316 to 521 s each on 16 vCPUs (Intel Xeon)."]}